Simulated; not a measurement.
{"formula": "Y6Mg5Au", "space_group": "Cmmm", "property": "optical response and colour of a metal", "method": {"name": "r²SCAN", "program": "dft", "known_error": "In our tests on 21 metals, its reflectance near 633 nm missed the measured one by 4 percentage points in the median, but by 19 to 28 in copper, TiN and AuAl₂, and in an earlier test by 38 in VN."}, "notes": ["The spectrum is that of independent particles, without local fields or spin–orbit coupling. The free electrons' damping isn't calculated, but taken as 0.1 eV. The transitions between bands are smeared by 0.1 eV, and their lifetimes, which would smooth peaks and dips, are left out.", "A reflectance is a flat surface's at normal incidence, and the colour is that of its mirror reflection in daylight. They and ε are means over polarisations. The film is free-standing and has that mean ε, and the sunlight is AM1.5G. The sphere is far smaller than the wavelength, and a value for a range is a mean over photon energy.", "The lowest plasmon is taken as the first energy at which ε₁ rises through zero with an ε₂ under 2, or under 5 if that zero is sharp. The strongest peak of energy loss can lie far higher. Over 8 eV ε₁ often grazes zero, so the plasmon can be many eV wide, and another zero could have counted. Its energy hasn't been tested against measurement."], "values": {"unscreened_plasma_energy_of_free_electrons_eV": 2.78, "least_unscreened_plasma_energy_over_polarisations_eV": 2.43, "polarisation_of_plasmon_and_onset": "along a", "lowest_plasmon_eV": 11.56, "interband_onset_eV": null, "reflectance_percent": {"450 nm": 53, "550 nm": 53, "633 nm": 56, "650 nm": 56}, "permittivity_at_633_nm": {"ε1": -3.8, "ε2": 18}, "interband_ε2": {"0.5 eV": 49, "0.75 eV": 31, "1 eV": 22, "1.25 eV": 19, "1.5 eV": 19, "2 eV": 17, "3 eV": 9.1, "5 eV": 5.3}, "plasmonic_quality_−ε1/ε2_at_633_nm": 0.21, "colour_CIELAB": {"L*": 78, "a*": 2, "b*": 1, "C*": 2}, "sunlight_absorbed_by_an_opaque_piece_percent": 44, "daylight_through_a_10_nm_film_percent": 30, "width_of_hyperbolic_range_eV": 0.0, "absorption_of_a_small_sphere_in_water_um2_per_um3": {"400 to 700 nm": 22, "700 to 1350 nm": 6.9}, "mean_interband_ε2_from_800_to_2500_nm": 26}, "structure": {"cell": {"a": 5.342, "b": 16.042, "c": 7.481}, "sites": [["Y", "4k", 0, 0, 0.2636], ["Y", "8n", 0, 0.3405, 0.2569], ["Mg", "2b", 0.5, 0, 0], ["Mg", "4i", 0, 0.1699, 0], ["Mg", "4j", 0, 0.1762, 0.5], ["Au", "2c", 0.5, 0, 0.5]], "relaxed_in": "r²SCAN", "starting_structure": "a calculated one from the Alexandria database"}, "ground_state": {"method": "r²SCAN", "program": "dft", "energy_above_hull_meV_per_atom": 34, "magnetic_order": "none"}, "notes_on_the_results": {"notes": ["The free electrons' plasma energy is 2.78 eV (3.0 along a, 2.9 along b and 2.4 along c). The plasmon is given for light polarised along a, where the crystal conducts best. That polarisation's ε₁ first rises through zero at 1.19 eV, but with an ε₂ of 18 that is too damped to count as a plasmon. The lowest zero that is sharp, or has little loss, is the plasmon at 11.56 eV.", "Up to 8 eV, the mean ε₂ of the transitions between bands has a local peak of 6.1 at 6.0 eV. For light polarised along a, the ε₂ of the transitions between bands is already over 1 at 0.3 eV, the lowest energy that is looked at, so no onset is given. A clear window, in which it stays under 1 just above the plasmon, is looked for only where the plasmon lies under 5 eV.", "Between 0.5 and 5 eV, a small sphere of it in water absorbs with its most prominent peak at 4.28 eV, where its cross-section for each volume is 79 μm² per μm³ and ε is −2.0 + 4.7i for the polarisation that absorbs most. The sphere's plasmon needs ε₁ near −3.5 and a small ε₂.", "From 1.20 eV to 1.79 eV, ε₁ is negative for one polarisation and positive for another, and that is the widest of several such stretches. But to count as hyperbolic it has to be larger in size than ε₂ in both, and no such range is 0.05 eV wide. Within that stretch it comes nearest at 1.32 eV, where ε is 1.9 + 18i along a, 0.64 + 19i along b and −2.1 + 20i along c."]}, "run_times": {"this_property": ["r²SCAN single point with independent-particle optics (12 atoms, 192 k-points, 96-point k-mesh for the optics, 187 bands, k·p interpolation between the k-points): 2.1 min on 4 vCPUs (AMD EPYC)."]}}